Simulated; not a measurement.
{"material": "anatase TiO₂ with 2 Al for Ti and 2 Sb for Ti in 8 formula units, in the lowest arrangement found, stress-free", "wanted": "its permittivity, soft modes and gap, as a capacitor's dielectric", "series": ["anatase TiO₂ with 2 Al for Ti in 8 formula units, made neutral, in the lowest arrangement found, stress-free: what makes it neutral changes", "anatase TiO₂ with 2 Al for Ti and 2 M for Ti in 8 formula units, in the lowest arrangement found, stress-free: M changes", "anatase TiO₂ with n times 1 Al for Ti and 1 Sb for Ti, in the lowest arrangement found, stress-free: the share changes", "anatase TiO₂ with 2 M for Ti and 2 Sb for Ti in 8 formula units, in the lowest arrangement found, stress-free: M changes"], "method": "Plane-wave PAW DFT in VASP 6.6.1 (a patched build, r10), at 0 K and without spin, in a neutral periodic cell, Ti₄Al₂Sb₂O₁₆. It has a cutoff of 600 eV, mostly the GW potentials, a correction for Pulay stress, and 8 k-points, moved a quarter of a step off Γ. The learned potential PET-MAD relaxed all 15 distinct arrangements of the added and missing atoms. It then searched for distortions from 241 shaken starts, and PBEsol relaxed its lowest 3 minima and went on from the lowest. The arrangements had two searches, of which the second and longer favoured symmetric ones, and replaced the first only if PBEsol put it 3 meV per formula unit lower. As the cell repeats, its added Al and Sb atoms form endless sheets of sites under 4 Å apart. Each functional relaxed the atoms and the lattice itself, and went on downhill wherever a vibration at Γ was unstable, alone or with a strain, whose stiffness was taken from the learned potential. So only distortions with this cell's period were tried. Force constants are by central differences: along all 69 directions in PBEsol, and along the soft and polar ones (12 in r²SCAN+rVV10 and 12 in the LDA) in the others, with PBEsol's between the rest. Optical permittivities and Born charges are by perturbation theory, which VASP doesn't have for meta-GGAs. So each permittivity that is labelled r²SCAN+rVV10 has that functional's structure and forces, but PBEsol's optical part and Born charges on that structure. For fields of 1 MV/cm, the atoms are relaxed at fixed strain under the field's forces on their zero-field Born charges, with the symmetry that the field leaves. Gaps are on a finer mesh through Γ. A hybrid's is for the r²SCAN+rVV10 structure, as PBEsol's gap there plus the hybrid's change from it on a coarse mesh. The dielectric-dependent hybrid is PBE0 with its share of exact exchange set to 1 over PBEsol's mean optical permittivity there.", "definitions": "Permittivities are relative and at fixed strain, for one domain with classical ions at 0 K, and have no part from moving walls, hopping defects or carriers. a, b and c are the conventional axes of the ideal anatase structure, as this cell deforms them. Where it shears them, values along a, b and c are along the three perpendicular directions that lie nearest to them. A mean is a third of the trace. A numerical range is for every force constant being 0.1 eV/Å² stiffer or softer, and a permittivity is given as over a value where a direction that carries a dipole is too flat to resolve. The permittivity between two fields is the change in electric displacement over the change in field, each applied to the relaxed cell. An axis's soft mode is the lowest transverse vibration that gives at least a tenth of the ions' permittivity along it, or else the one that gives most. Where several give about a tenth, a slight change in the forces can change which that is. A negative frequency is an imaginary one. A polar distortion is one that allows a polarisation which the ions on their ideal sites wouldn't, and may be only a dopant's off-centring. Shifts are from the nearest ideal sites, less the anions' mean shift. Their polarisation has no part from the electrons, and includes that of the atoms that move around a dopant or vacancy, which isn't ferroelectricity. Space groups hold within 0.012 Å, and coordinations are Hoppe's effective ones. A cell's framework is the bonds of the cations on Ti's sites, up to 1.3 times each one's mean length. The cell counts as its phase while it keeps most of the ideal framework's bonds, gains few others, and keeps roughly its shape, so it may be tilted, distorted, or rebuilt around a dopant.", "known_errors": ["Against measurements, where the first method is judged by marks that were set beforehand. In these checks alone, a cell with any polar distortion counts as having a 1/ε of 0, since none of the measured crystals is ferroelectric.", "1/ε of rutile, anatase, SnO₂ and GeO₂ at room temperature, in r²SCAN+rVV10, PBEsol and the LDA: 7 values are off by a mean 27%, 31% and 21%, or with signs −23%, −31% and −19% (mark 20%). That misses.", "1/ε of rutile, titanates and BaZrO₃ under 50 K, in r²SCAN+rVV10, PBEsol and the LDA: 6 values are off by a mean 32%, 49% and 31%, or with signs −27%, −49% and −2.7% (mark 20%). That misses.", "1/ε between undoped oxides or their axes, in r²SCAN+rVV10, PBEsol and the LDA: 20 changes are off by 23%, 24% and 26% of their mean size (mark 50%); the sign is right in 20, 20 and 20 of 20 (mark 80%). That passes. Scored again afterwards, with each polar cell's own permittivity: 20 changes are off by 24%, 26% and 26% of their mean size; the sign is right in 20, 19 and 20 of 20.", "1/ε with doping or alloying, in rutile, perovskites and MgO, where Al in rutile has only a sign, in r²SCAN+rVV10, PBEsol and the LDA: 7 changes are off by 132%, 122% and 136% of their mean size (mark 50%); the sign is right in 8, 5 and 7 of 10 (mark 80%). That misses. Scored again afterwards, with each polar cell's own permittivity: 7 changes are off by 62%, 72% and 63% of their mean size; the sign is right in 8, 6 and 7 of 10.", "SrTiO₃'s permittivity between ±1 MV/cm at room temperature, from a fit that is probably extrapolated, and which of two directions in rutile a field lowers more, in r²SCAN+rVV10, PBEsol and the LDA: 1 value is off by 39%, 54% and 17%, or with signs 39%, 54% and 17% (mark 30%); the sign is right in 1, 1 and 1 of 1 (mark 100%). That misses.", "Undoped oxides' soft modes at room temperature, in r²SCAN+rVV10, PBEsol and the LDA: 11 values are off by a mean 17%, 27% and 15%, or with signs −14%, −27% and −9% (mark 15%). That misses.", "Undoped oxides' lattice constants at room temperature, in r²SCAN+rVV10, PBEsol and the LDA: 12 values are off by a mean 0.2%, 0.3% and 1.2%, or with signs −0.2%, −0.3% and −1.2% (mark 0.5%). That passes.", "Undoped oxides' optical permittivity, which for the first method is PBEsol's on its structure, in r²SCAN+rVV10, PBEsol and the LDA: 7 values are off by a mean 15%, 16% and 15%, or with signs 15%, 16% and 15% (mark 10%). That misses.", "Undoped oxides' gaps, mostly optical ones, in HSE06, the dielectric-dependent hybrid, r²SCAN+rVV10, PBEsol and the LDA: 18 values are off by a mean 8%, 6%, 29%, 42% and 40%, or with signs −2.6%, 3.0%, −29%, −42% and −40% (mark 10%); 11 changes are off by 38%, 20%, 38%, 48% and 43% of their mean size (mark 50%); the sign is right in 10, 11, 10, 9 and 10 of 11 (mark 80%). That passes.", "A ferroelectric cell's permittivity is that of one frozen domain. So a dopant or strain that makes it more polar can lower it here, and yet raise it at room temperature, by bringing the Curie point nearer. No such permittivity has a check against measurements.", "A finer k-mesh moved a soft mode's force constant by up to 0.1 eV/Å² in rutile, anatase and SrTiO₃, which is about 3% of a permittivity of 100, and 30% of one of 1,000. Equivalent axes can differ by as much. Four cases were repeated whole on finer meshes, which moved their gaps by under 1%.", "In the first 63 repeats in Quantum ESPRESSO, with other potentials, PBEsol's 1/ε differed by a median 3%. Soft crystals differed more: KTaO₃'s permittivity was about 330 here and 2,500 there, and BaO's 109 and 75.", "A doped cell is one arrangement, and not an average over them. So the arrangement, and the cell's shape, can decide the sign of a change, and of a trend with the share.", "The learned potential slightly favours polar forms. Of the first 135 cells that were searched again from another seed, two ended lower, by 1 and 4 meV per formula unit. "], "static_permittivity_along_a_b_c": {"r²SCAN+rVV10": [30.5, 22.7, 13.3], "PBEsol": [33.4, 24.6, 13.7], "LDA": [28.0, 22.3, 13.2]}, "mean_static_permittivity": {"r²SCAN+rVV10": 22.2, "PBEsol": 23.9, "LDA": 21.1}, "optical_permittivity_along_a_b_c": {"PBEsol on the r²SCAN+rVV10 structure": [5.13, 5.19, 4.87], "PBEsol": [5.11, 5.22, 4.9], "LDA": [5.1, 5.21, 4.86]}, "along a (the most polarisable axis in PBEsol)": {"static_permittivity's_numerical_range": {"r²SCAN+rVV10": [30.0, 31.0], "PBEsol": [32.8, 34.2], "LDA": [27.5, 28.5]}, "permittivity_between_fields_of_±1_MV_per_cm": {"r²SCAN+rVV10": 30.3, "PBEsol": 33.1, "LDA": 27.8}, "polarisation_gained_in_each_field_uC_per_cm2": {"r²SCAN+rVV10": [2.59, 2.59], "PBEsol": [2.84, 2.84], "LDA": [2.38, 2.38]}, "energy_stored_in_each_field_J_per_cm3": {"r²SCAN+rVV10": [1.28, 1.28], "PBEsol": [1.4, 1.4], "LDA": [1.18, 1.18]}}, "soft_mode_along_a_b_c_per_cm": {"r²SCAN+rVV10": [77, 179, 398], "PBEsol": [73, 169, 375], "LDA": [73, 178, 457]}, "its_share_of_the_ions'_permittivity": {"r²SCAN+rVV10": [0.12, 0.18, 0.18], "PBEsol": [0.14, 0.21, 0.15], "LDA": [0.11, 0.16, 0.75]}, "the_cell's_lowest_and_highest_optical_vibration_per_cm": {"PBEsol": [73, 834]}, "gap_eV": {"r²SCAN+rVV10": 2.57, "PBEsol": 2.18, "LDA": 2.16, "HSE06": 3.81, "dielectric-dependent hybrid": 4.04}, "dielectric-dependent_hybrid's_share_of_exact_exchange": 0.197, "space_group": {"r²SCAN+rVV10": "C2/m", "PBEsol": "C2/m", "LDA": "C2/m"}, "a_b_c_A": {"r²SCAN+rVV10": [3.788, 3.751, 9.584], "PBEsol": [3.798, 3.751, 9.655], "LDA": [3.766, 3.72, 9.583]}, "angles_deg": {"r²SCAN+rVV10": [90.0, 90.2, 90.0], "PBEsol": [90.0, 90.1, 90.0], "LDA": [90.0, 90.2, 90.0]}, "volume_per_formula_unit_A3": {"r²SCAN+rVV10": 34.04, "PBEsol": 34.38, "LDA": 33.57}, "mean_polar_shift_of_Ti_along_a_b_c_A": {"r²SCAN+rVV10": [0.0, 0.0, 0.0], "PBEsol": [0.0, 0.0, 0.0], "LDA": [0.0, 0.0, 0.0]}, "what_explains_them_in_r²SCAN+rVV10": {"by_element": {"Ti": {"mean_bond_A": 1.947, "shortest_bond_A": 1.883, "coordination": 5.9, "largest_shift_A": 0.06, "mean_PBEsol_born_charge_along_a_b_c_e": [6.32, 6.26, 4.6]}, "Al": {"mean_bond_A": 1.903, "shortest_bond_A": 1.855, "coordination": 5.9, "largest_shift_A": 0.06, "mean_PBEsol_born_charge_along_a_b_c_e": [3.41, 3.27, 3.56]}, "Sb": {"mean_bond_A": 1.972, "shortest_bond_A": 1.93, "coordination": 6.0, "largest_shift_A": 0.06, "mean_PBEsol_born_charge_along_a_b_c_e": [4.29, 4.36, 5.64]}, "O": {"largest_shift_A": 0.07, "mean_PBEsol_born_charge_along_a_b_c_e": [-2.54, -2.52, -2.3]}}, "framework's_bonds": {"ideal": 48, "lost": 0, "new": 0}, "valence_edge": {"over_the_mean_potential_at_the_oxygen_cores_eV": 122.37, "elements'_shares": {"O": 0.97}}, "conduction_edge": {"over_the_mean_potential_at_the_oxygen_cores_eV": 124.94, "elements'_shares": {"Ti": 0.98}}}, "changes": {"from": "anatase TiO₂, stress-free", "1000 over the mean static permittivity": {"r²SCAN+rVV10": 24.1, "PBEsol": 22.6, "LDA": 24.9, "methods_agree_on_the_sign": "yes"}, "the permittivity between fields of ±1 MV/cm along the most polarisable axis": {"r²SCAN+rVV10": -27.0, "PBEsol": -29.5, "LDA": -25.3, "methods_agree_on_the_sign": "yes"}, "the gap, in eV": {"r²SCAN+rVV10": 0.02, "PBEsol": 0.04, "LDA": 0.05, "HSE06": 0.12, "dielectric-dependent hybrid": 0.54, "methods_agree_on_the_sign": "too close to tell"}}, "r²SCAN+rVV10_structure": {"cell_A": [[3.788, 3.751, -0.005], [3.788, -3.751, -0.005], [0.013, 0.0, -9.584]], "fractional_positions": {"Ti": "0.0081 0.4930 0.5013; 0.4930 0.0081 0.5013; 0.2570 0.7419 0.7487; 0.7419 0.2570 0.7487", "Al": "0.2570 0.2570 0.2475; 0.4930 0.4930 0.0025", "Sb": "0.0073 0.0073 0.0015; 0.7427 0.7427 0.2485", "O": "0.0047 0.4944 0.2921; 0.9999 0.4996 0.7066; 0.0013 0.0013 0.7938; 0.4944 0.0047 0.2921; 0.2549 0.2549 0.0482; 0.2528 0.2528 0.4505; 0.4996 0.9999 0.7066; 0.0029 0.0029 0.2103; 0.2504 0.7501 0.5434; 0.2556 0.7453 0.9579; 0.4972 0.4972 0.7995; 0.7501 0.2504 0.5434; 0.7471 0.7471 0.0397; 0.7487 0.7487 0.4562; 0.7453 0.2556 0.9579; 0.4951 0.4951 0.2018"}}, "run_times": ["a search with the learned potential PET-MAD (24 atoms): 74 s on 16 vCPUs (AMD EPYC).", "a search with the learned potential PET-MAD (24 atoms): 171 s on 32 vCPUs (AMD EPYC).", "PBEsol relaxation in VASP, 4 runs (24 atoms): 116 to 178 s each on 16 vCPUs (AMD EPYC, Intel Xeon).", "PBEsol forces on displaced atoms in VASP, 2 runs (24 atoms): 802 to 1,275 s each on 16 vCPUs (AMD EPYC).", "r²SCAN+rVV10 relaxation in VASP (24 atoms): 1,143 s on 16 vCPUs (AMD EPYC).", "PBEsol permittivity and Born charges by perturbation theory in VASP, 2 runs (24 atoms): 717 to 986 s each on 16 vCPUs (AMD EPYC, Intel Xeon).", "r²SCAN+rVV10 forces on displaced atoms in VASP, 2 runs (24 atoms): 799 to 960 s each on 16 vCPUs (AMD EPYC).", "r²SCAN+rVV10 relaxation under constant forces in VASP (24 atoms): 754 s on 16 vCPUs (AMD EPYC).", "r²SCAN+rVV10 levels on a fine mesh in VASP (24 atoms): 333 s on 16 vCPUs (Intel Xeon).", "PBEsol relaxation under constant forces in VASP (24 atoms): 101 s on 16 vCPUs (Intel Xeon).", "PBEsol levels on a fine mesh in VASP, 2 runs (24 atoms): 214 to 234 s each on 16 vCPUs (AMD EPYC).", "LDA relaxation in VASP (24 atoms): 185 s on 16 vCPUs (AMD EPYC).", "LDA forces on displaced atoms in VASP (24 atoms): 356 s on 16 vCPUs (Intel Xeon).", "LDA permittivity and Born charges by perturbation theory in VASP (24 atoms): 921 s on 16 vCPUs (AMD EPYC).", "LDA relaxation under constant forces in VASP (24 atoms): 124 s on 16 vCPUs (AMD EPYC).", "LDA levels on a fine mesh in VASP (24 atoms): 308 s on 16 vCPUs (AMD EPYC).", "HSE06 single point in VASP (24 atoms): 555 s on 32 vCPUs (AMD EPYC).", "dielectric-dependent hybrid single point in VASP (24 atoms): 606 s on 32 vCPUs (AMD EPYC)."]}